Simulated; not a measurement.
{"formula": "Ba8Au2In3", "space_group": "Cmmm", "property": "optical response and colour of a metal", "method": {"name": "r²SCAN", "program": "dft", "known_error": "In our tests on 21 metals, its reflectance near 633 nm missed the measured one by 4 percentage points in the median, but by 19 to 28 in copper, TiN and AuAl₂, and in an earlier test by 38 in VN."}, "notes": ["The spectrum is that of independent particles, without local fields or spin–orbit coupling. The free electrons' damping isn't calculated, but taken as 0.1 eV. The transitions between bands are smeared by 0.1 eV, and their lifetimes, which would smooth peaks and dips, are left out.", "A reflectance is a flat surface's at normal incidence, and the colour is that of its mirror reflection in daylight. They and ε are means over polarisations. The film is free-standing and has that mean ε, and the sunlight is AM1.5G. The sphere is far smaller than the wavelength, and a value for a range is a mean over photon energy.", "The lowest plasmon is taken as the first energy at which ε₁ rises through zero with an ε₂ under 2, or under 5 if that zero is sharp. The strongest peak of energy loss can lie far higher."], "caution": "The crystal's structure or ground state is in some doubt; see the notes after the results.", "structure": {"cell": {"a": 9.964, "b": 17.747, "c": 6.12}, "sites": [["Ba", "4i", 0, 0.1865, 0], ["Ba", "4i", 0, 0.3961, 0], ["Ba", "8q", 0.2251, 0.122, 0.5], ["Au", "4j", 0, 0.2689, 0.5], ["In", "2c", 0.5, 0, 0.5], ["In", "4g", 0.1533, 0, 0]], "relaxed_in": "r²SCAN", "starting_structure": "a calculated one from the Alexandria database"}, "values": {"unscreened_plasma_energy_of_free_electrons_eV": 2.08, "least_unscreened_plasma_energy_over_polarisations_eV": 1.9, "polarisation_of_plasmon_and_onset": "along c", "lowest_plasmon_eV": 7.84, "interband_onset_eV": null, "reflectance_percent": {"450 nm": 49, "550 nm": 52, "633 nm": 53, "650 nm": 53}, "permittivity_at_633_nm": {"ε1": -3.6, "ε2": 13}, "interband_ε2": {"0.5 eV": 53, "0.75 eV": 35, "1 eV": 22, "1.25 eV": 17, "1.5 eV": 16, "2 eV": 12, "3 eV": 5.4, "5 eV": 4.2}, "plasmonic_quality_−ε1/ε2_at_633_nm": 0.28, "colour_CIELAB": {"L*": 77, "a*": -1, "b*": 4, "C*": 4}, "sunlight_absorbed_by_an_opaque_piece_percent": 46, "daylight_through_a_10_nm_film_percent": 39, "width_of_hyperbolic_range_eV": 0.0, "absorption_of_a_small_sphere_in_water_um2_per_um3": {"400 to 700 nm": 33, "700 to 1350 nm": 8.5}, "mean_interband_ε2_from_800_to_2500_nm": 27}, "ground_state": {"method": "r²SCAN", "program": "dft", "energy_above_hull_meV_per_atom": 90, "magnetic_order": "none"}, "notes_on_the_results": {"notes": ["The free electrons' plasma energy is 2.08 eV (1.9 along a, 2.0 along b and 2.3 along c). The plasmon is given for light polarised along c, where the crystal conducts best. That polarisation's ε₁ first rises through zero at 3.63 eV, but with an ε₂ of 4.6 that is too damped to count as a plasmon. With such a loss a zero counts only if its width is under a fifth of its energy, and this one's width is 2.59 eV. The lowest zero that is sharp, or has little loss, is the plasmon at 7.84 eV. By axis, the lowest plasmons are: none under 8 eV (a zero at 3.86 eV is too damped) along a, none under 8 eV (a zero at 3.97 eV is too damped) along b and 7.84 eV (a zero at 3.63 eV is too damped) along c.", "Up to 8 eV, the mean ε₂ of the transitions between bands has a local peak of 5.5 at 4.6 eV. For light polarised along c, the ε₂ of the transitions between bands is already over 1 at 0.3 eV, the lowest energy that is looked at, so no onset is given. A clear window, in which it stays under 1 just above the plasmon, is looked for only where the plasmon lies under 5 eV.", "At 633 nm, depending on the polarisation, it reflects 56% along a, 53% along b and 50% along c, a contrast of 7 points by the unrounded values.", "Between 0.5 and 5 eV, a small sphere of it in water absorbs with its most prominent peak at 3.39 eV, where its cross-section for each volume is 67 μm² per μm³ and ε is −1.6 + 3.9i for the polarisation that absorbs most. By 5 eV that cross-section has risen further, to 102. The sphere's plasmon needs ε₁ near −3.5 and a small ε₂.", "From 4.03 eV to 4.47 eV, ε₁ is negative for one polarisation and positive for another, and that is the widest of several such stretches. But to count as hyperbolic it has to be larger in size than ε₂ in both, and no such range is 0.05 eV wide. Within that stretch it comes nearest at 4.21 eV, where ε is 0.40 + 4.3i along a, −0.49 + 5.3i along b and 0.04 + 5.0i along c.", "The remaining notes are on the crystal's structure and ground state.", "Started from a learned potential's guess instead, DFT relaxes the crystal into another form, with space group Cmmm and 43.11 Å³ per atom, which is 20 meV per atom lower, and which the energy above the hull doesn't count."]}, "run_times": {"this_property": ["r²SCAN single point with independent-particle optics (13 atoms, 120 k-points, 60-point k-mesh for the optics, 261 bands, k·p interpolation between the k-points): 4.4 min on 4 vCPUs (Intel Xeon)."]}}